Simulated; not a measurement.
{"formula": "CuMgP2O7", "space_group": "P2_1/c", "property": "relaxed structure and formation energy", "method": {"name": "r²SCAN", "program": "dft", "known_error": "On oxides and halides in our tests, it missed measured formation enthalpies by 0.07 eV per atom and volumes by 1% on average. Its competing phases and elements may have used any of our builds. Put on one zero, their energies agreed within 0.13 meV per atom in nine of ten, but about one magnetic run in fifty ended in another state."}, "notes": ["A learned potential took the relaxation's first steps, and DFT finished it. No distortion of lower symmetry was looked for, except any that an order of spins or orbitals brings, so the crystal may be unstable against one.", "The hull is built from a list of measured and predicted phases of these elements, in the same method. Most of those were relaxed by a learned potential and then loosely by DFT, which in a few left the potential's cell as it was.", "In our tests the cohesive energies of 22 transition metals missed by 0.4 eV per atom on average, and a compound carries its elements' errors in proportion.", "A label such as P1 counts that element's sites, in the structure's order.", "The formation energy is relative to fcc Cu, hcp Mg, black P (measured enthalpies usually start from red P or else from white P, which lies higher) and O₂ molecules.", "r²SCAN can choose the wrong magnetic order, or give one to a crystal that really has none."], "caution": "Some of these results are doubtful; see the notes after them.", "values": {"formation_energy_eV_per_atom": -2.304, "energy_above_hull_meV_per_atom": 0, "cohesive_energy_eV_per_atom": 5.24, "band_gap_eV": 1.81, "gap_is_direct": false, "least_direct_gap_eV": 1.85, "density_g_per_cm3": 3.67, "volume_Å3_per_atom": 10.76, "magnetic_order": "antiferromagnetic", "kind_of_order_is_decided_in_this_method": true, "net_moment_μB_per_formula_unit": 0.0, "dimensions_of_bonding": 3, "is_polar": false, "nearest_neighbours_Å": {"P–O": 1.5, "Cu–O": 1.93, "Mg–O": 2.02}, "neighbours": {"Cu": "5 O (4 at 1.93 to 1.99 and 1 at 2.44 Å)", "Mg": "6 O at 2.02 to 2.23 Å [MgO₆ octahedron, uneven bonds, angles 75 to 111°]", "P1 and P2": "4 O at 1.50 to 1.60 Å", "O1, O3 and O5": "1 P at 1.53 to 1.54 Å, 1 Cu at 1.94 to 1.99 Å and 1 Mg at 2.06 to 2.23 Å", "O2": "1 P at 1.50 Å, 1 Mg at 2.02 Å and 1 Cu at 2.44 Å", "O4": "2 P at 1.59 and 1.60 Å (140° apart)", "O6": "1 P at 1.50 Å and 1 Cu at 1.93 Å (P–O–Cu 156°)", "O7": "1 P at 1.51 Å and 2 Mg at 2.06 and 2.11 Å"}, "shortest_distances_of_other_pairs_Å": {"Cu–Mg": 3.1, "Mg–Mg": 3.3, "Cu–Cu": 3.99}, "lowest_mixture_of_other_formulas": [{"formula": "Cu2P2O7", "space_group": "C2/c", "share_of_atoms": 0.5, "formation_energy_eV_per_atom": -1.811, "structure_is_from": "the Materials Project"}, {"formula": "Mg2P2O7", "space_group": "P2_1/c", "share_of_atoms": 0.5, "formation_energy_eV_per_atom": -2.772, "structure_is_from": "the Materials Project"}], "energy_above_that_mixture_meV_per_atom": -12}, "structure": {"cell": {"a": 6.887, "b": 8.222, "c": 9.046, "beta": 112.4}, "sites": [["Cu", "4e", 0.2152, 0.0583, 0.342], ["Mg", "4e", 0.2632, 0.0684, 0.8913], ["P", "4e", 0.0445, 0.7246, 0.9731], ["P", "4e", 0.4469, 0.7297, 0.2621], ["O", "4e", -0.0027, 0.5885, 0.8483], ["O", "4e", 0.0758, 0.6123, 0.4105], ["O", "4e", 0.1211, 0.2337, 0.4519], ["O", "4e", 0.2552, 0.6626, 0.1096], ["O", "4e", 0.3721, 0.2404, 0.2974], ["O", "4e", 0.3949, 0.6079, 0.8131], ["O", "4e", 0.4849, 0.5969, 0.3859]], "relaxed_in": "r²SCAN", "before_relaxation": {"source": "a calculated one from the Alexandria database", "space_group": "P2_1/c", "cell": {"a": 6.961, "b": 8.312, "c": 9.159, "beta": 111.88}, "sites": [["Cu", "4e", 0.2186, 0.0575, 0.3449], ["Mg", "4e", 0.2645, 0.0688, 0.8928], ["P", "4e", 0.0478, 0.7256, 0.9758], ["P", "4e", 0.4467, 0.7299, 0.2627], ["O", "4e", 0.0019, 0.5901, 0.8515], ["O", "4e", 0.0811, 0.6117, 0.4151], ["O", "4e", 0.1207, 0.2344, 0.4517], ["O", "4e", 0.2544, 0.6633, 0.1133], ["O", "4e", 0.3734, 0.2409, 0.2982], ["O", "4e", 0.399, 0.6074, 0.815], ["O", "4e", 0.4845, 0.597, 0.3855]]}}, "notes_on_the_results": {"notes": ["Through its 5 O, Cu shares edges with 2 Mg, and corners with 5 P. Through its 6 O, Mg shares edges with 2 Cu and 1 Mg, and corners with 6 P. Through its 4 O, P1 shares corners with 3 Cu, 3 Mg and 1 P (P–O–P 140°). Through its 4 O, P2 shares corners with 2 Cu, 3 Mg and 1 P (P–O–P 140°).", "Another structure of this formula, one from the Materials Project in space group P-1, lies 1 meV per atom above the crystal, which counts as a tie, and has nearly the same volume.", "The band gap is indirect, from the zone-boundary point k = (0.5, 0, 0) to the zone-boundary point k = (0, 0.5, 0). The least direct gap lies at a point near k = (0.49, 0.18, 0.01). Here k is in the reciprocal axes of the conventional cell.", "Without a U, the gap in r²SCAN of a compound with moments on an open d shell can be several times too narrow."]}, "run_times": {"relaxation_and_ground_state": ["The learned potential PET-MAD, first guess at the structure, which DFT may not use (44 atoms): 16 s on 4 vCPUs (Intel Xeon).", "r²SCAN single point, 20 runs: from 7 s (44 atoms, 24 k-points, light settings) to 1.7 min (44 atoms, 90 k-points, spin-polarised) on 16 vCPUs, summing to 8.2 min.", "r²SCAN relaxation (44 atoms, 24 k-points, spin-polarised, 7 steps): 41 s on 16 vCPUs (Intel Xeon).", "r²SCAN single point with band energies, 3 runs (44 atoms, 90 k-points, spin-polarised): from 80 s (bands at 15 k-points) to 1.9 min (bands at 49 k-points) on 16 vCPUs (AMD EPYC), summing to 5.1 min.", "Together these used 3.8 vCPU-hours."]}}